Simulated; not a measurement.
{"fragment": "CH2CHCHCH", "formula": "C4H5", "face": "hexagonal MoSi₂(10-11)", "about": "Part of a network of reactions for the thermal atomic layer deposition of MoSi2 on itself. The slab was cut from the crystal at rev-vdW-DF2's lattice (a = 4.612, c = 6.600 Å), and is 6.8 Å thick, with its lowest 45% of atoms held and Si outermost. In rev-vdW-DF2 it had the lowest surface energy, by only 0.7%, of 24 endings of 6 low-index faces that aren't polar, each in its smallest cell, at chemical potentials midway between those of the film's equilibria with its two neighbouring solids. In rev-vdW-DF2's tests of this slab with Cl, CO and an adatom, a finer k-mesh than the energies' moved an energy of adsorption by up to 0.02 eV (1.5%), a wider cell (where the site was the same) by 0.02 eV (1.3%), and more held layers by 0.03 eV (2.0%), where the percentages are of those energies' mean size. The solid MoSi2 of a cycle's reactions is the usual form, against which this one's static energy is +0.028 eV an atom in rev-vdW-DF2. The film is taken to be this form of the crystal, though it may grow in another, or be amorphous.", "method": "Plane-wave PAW DFT. rev-vdW-DF2 made the structures and vibrations, from starts that learned potentials proposed, and r²SCAN+rVV10, optB88-vdW and RPBE are single points on those structures. optB88-vdW is close kin to rev-vdW-DF2, so their agreement shows little, and RPBE has no dispersion, so it binds large fragments too weakly. A star marks what is adsorbed. Each fragment is alone in its cell on a clean face, where a film that grows is crowded and rough. Energies are electronic, with no zero-point energy unless they say so. The slab is Mo18Si42, with its lowest 27 atoms held, in a cell of 1.07 nm² by 22.5 Å, with a dipole correction. Its k-mesh is 2×2 shifted for structures and 3×3 for energies, which are extrapolated from a Gaussian smearing of 0.2 eV. Each energy had a search for lower electronic states. rev-vdW-DF2's also tested for a magnet, and the other methods have spin only where it found one. Free molecules and solids were relaxed in rev-vdW-DF2 too, in cells and meshes of their own, and each method has one cutoff for them and the slab. Atoms count as bonded within 1.22 times the sum of their covalent radii plus 0.1 Å, and hollows of different stacking aren't told apart. Wavenumbers are with the slab held still, so by the reduced mass the stretch of a bond to one of its atoms is too low, by up to about half where that atom is much the lighter.", "search": "The learned potential PET-MAD relaxed 112 starts, which were made by docking it at random sites. It then tried 64 changes to the lowest. Another learned potential relaxed 144 more starts. DFT relaxed 5 of the proposed structures.", "known_errors": ["Against 9 binding energies of H, O and small molecules on Ru, Rh and Ir, derived from measurements, the mean absolute error was 0.33 eV (29% of the mean size) in rev-vdW-DF2, 0.49 (43%) in r²SCAN+rVV10, 0.33 (29%) in optB88-vdW and 0.29 (25%) in RPBE. In rev-vdW-DF2, all of them were too strong. RPBE's error is mostly that of NH₃ and two alkanes, which it binds too weakly or not at all. In rev-vdW-DF2, 7 differences between them of over 0.2 eV (0.61 on average) were 25% off, and 100% had the right sign. So rev-vdW-DF2 missed our pass mark (0.2 eV and 25%, with differences under 50% off and 85% right in sign). Trends between faces are barely tested. No measured case had a halogen, a precursor or a large ligand, or was on Mo or a compound.", "A random 75 early fragments were searched again, about three times as hard and from another seed. In rev-vdW-DF2 that found a state over 0.1 eV lower (3% of a mean formation energy) in 6 of them, by at most 0.8 eV. The larger ones among them had had about 50 to 65 starts on PET-MAD, where later ones have 112."], "first_starts_that_became_something_else_on_PET-MAD": {"cyclo[CH2CHCHCH]*": 1}, "formation_energy_eV": {"reaction": "4 CH4(g) → CH2CHCHCH* + 5.5 H2(g)", "rev-vdW-DF2": 3.43, "r²SCAN+rVV10": 3.83, "optB88-vdW": 3.45, "RPBE": 4.95, "range": "1.52 eV, 39% of their mean size (0.40 eV without RPBE)", "signs": "agree"}, "in_rev-vdW-DF2": {"bonded": "C to 1 Mo and 1 Si; C to 1 Mo; C to 1 Si (×2)", "bonds_to_the_slab_Å": {"C1–Si(s)": [1.89], "C1–Mo(s)": [2.31], "C3–Mo(s)": [2.44], "C5–Si(s)": [2.0], "C7–Si(s)": [1.94]}, "own_bonds_Å": {"C1–H2": 1.1, "C1–C3": 1.41, "C3–H4": 1.1, "C3–C5": 1.5, "C5–H6": 1.11, "C5–C7": 1.53, "C7–H8": 1.1, "C7–H9": 1.11}, "bader_charge_e": -1.98, "bader_charges_e": {"C1": -0.87, "H2": 0.04, "C3": -0.14, "H4": 0.03, "C5": -0.49, "H6": 0.03, "C7": -0.61, "H8": 0.02, "H9": 0.02}, "work_function_eV": {"clean": 5.07, "with_it": 4.51}, "d_band_centre_of_the_bonded_atoms_when_clean_eV": -0.1, "largest_move_of_a_slab_atom_Å": 0.36, "poses_and_their_eV_above_it_on_the_structures_mesh": [["C to 1 Mo and 1 Si; C to 1 Mo; C to 1 Si (×2)", 0.0], ["C to 1 Mo and 1 Si; C to 1 Si (×3)", 0.15], ["C to 2 Si; C to 1 Si; H to 1 Mo", 0.27], ["C to 1 Mo and 1 Si; C to 1 Si", 0.39], ["C to 1 Mo and 1 Si; C to 1 Si (×3)", 0.57]], "structure_Å": "C1 0.00 0.00 0.79; H2 0.69 -0.81 1.05; C3 0.34 1.33 1.13; H4 -0.46 2.03 1.37; C5 1.70 1.83 1.49; H6 1.71 2.35 2.46; C7 2.87 0.85 1.36; H8 3.81 1.32 1.65; H9 2.71 -0.02 2.03; Mo(s) 0.61 0.88 -1.26; Si(s) -1.67 -0.54 0.11; Si(s) 1.86 3.29 0.12; Si(s) 3.02 0.19 -0.46"}, "run_times": ["a search for a fragment's poses with the learned potential PET-MAD (69 atoms): 387 s on 16 vCPUs (AMD EPYC).", "relaxations with a learned potential, and not DFT (69 atoms): 22 s on one shared H100.", "rev-vdW-DF2 relaxation of a slab, 6 runs (60 to 69 atoms): 35 to 146 s each on 16 vCPUs (AMD EPYC, Intel Xeon).", "rev-vdW-DF2 single point on a slab, with a search for lower electronic states, 3 runs (60 to 69 atoms): 17 to 209 s each on 16 vCPUs (AMD EPYC).", "r²SCAN+rVV10 single point on a slab, with a search for lower electronic states, 2 runs (60 to 69 atoms): 61 to 83 s each on 16 vCPUs (AMD EPYC).", "optB88-vdW single point on a slab, with a search for lower electronic states, 2 runs (60 to 69 atoms): 59 to 101 s each on 16 vCPUs (AMD EPYC, Intel Xeon).", "RPBE single point on a slab, with a search for lower electronic states, 2 runs (60 to 69 atoms): 18 to 34 s each on 16 vCPUs (AMD EPYC, Intel Xeon).", "rev-vdW-DF2 force constants of an adsorbate by finite differences in the DFT code, 2 runs (69 atoms): 337 to 375 s each on 16 vCPUs (AMD EPYC, Intel Xeon)."]}